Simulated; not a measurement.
{"formula": "SnTe2", "space_group": "Pbca", "property": "lattice thermal conductivity", "of": {"temperature_K": 300}, "method": {"name": "harmonic phonons by finite displacements in r²SCAN+rVV10", "program": "Our DFT code for the forces and phonopy 4.13 for the interpolation, with our own scripts for the force constants and sums", "known_error": "In our tests of r²SCAN, 11 of 136 crystals with a measured structure had an imaginary mode, and in 7 crystals whose lowest mode was at 20i to 73i cm⁻¹, VASP's lay within 9 cm⁻¹ of it."}, "notes": ["The electrons are smeared by 0.15 eV, which weakens any anomaly that comes from the Fermi surface.", "In a metal an imaginary mode can depend on the functional: in our test on a compound without moments, one of about 70i cm⁻¹ in r²SCAN was a real 75 in PBEsol.", "The k-points can move a metal's low modes far: in our tests a denser mesh raised one by half in one metal, and made a large imaginary one real in another.", "Wavevectors q are in the reciprocal axes of the conventional cell.", "The values leave out spin–orbit coupling.", "The remaining notes are on the crystal's structure and ground state.", "The crystal's structure is within 0.1 Å of space group Pa-3."], "structure": {"cell": {"a": 7.51, "b": 7.566, "c": 7.558}, "sites": [["Sn", "4a", 0, 0, 0], ["Te", "8c", 0.1047, 0.1069, 0.3932]], "relaxed_in": "r²SCAN+rVV10", "starting_structure": "a calculated one from the Open Quantum Materials Database"}, "values": {"conductivity_W_per_m_K": null}, "ground_state": {"method": "r²SCAN+rVV10", "program": "our DFT code", "energy_above_hull_meV_per_atom": 91, "magnetic_order": "none"}, "notes_on_the_results": {"notes": ["No conductivity was calculated, since the Boltzmann equation needs every phonon to be real.", "There are imaginary modes at 1 of the 8 wavevectors that were calculated. The lowest calculated mode is 13i cm⁻¹ at q = (1/2, 1/2, 1/2). It has 64% of its kinetic energy on Te and 36% on Sn. So the crystal, as calculated, would probably distort at 0 K, unless zero-point motion prevents it. Heat can make such a structure stable, which harmonic phonons can't show.", "The remaining notes are on the crystal's structure and ground state.", "Another structure of this formula, one built by analogy with a form of SnS₂, in space group P6_3mc, lies 48 meV per atom below the crystal.", "Spin–orbit coupling takes the ground state's density of states at the Fermi level from 0.17 to 0.23 per eV per atom."]}, "run_times": {"this_property": ["Our DFT code, r²SCAN+rVV10 single point, 81 runs: from 16 s (12 atoms, 128 k-points) to 2.0 min (24 atoms, 192 k-points) on 16 vCPUs (AMD EPYC), summing to 90 min.", "phonopy, phonon spectrum and thermal properties from given force constants (12 atoms): 2 s on 4 vCPUs (AMD EPYC).", "phonopy, phonon density of states from given force constants (12 atoms): 2 s on 4 vCPUs (AMD EPYC).", "Together these used 24 vCPU-hours."]}}